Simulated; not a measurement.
{"formula": "Y2ScAlN", "space_group": "P4/mmm", "property": "plasma frequency and Fermi velocity", "method": {"name": "r²SCAN", "program": "The DFT code and BoltzTraP2 26.3.1", "known_error": "In our tests on 28 metals, its plasma frequencies missed the measured ones by 13% in the median and were mostly too high, most of all in the magnets Fe and FeSn, at 1.7 and 2.6 times the measured."}, "notes": ["BoltzTraP2 interpolated the bands from 200 irreducible k-points. The sums over the Fermi surface are at 300 K, without spin–orbit coupling. The plasma frequency is Drude's, unscreened. All electrons are taken to have one mean free path λ, which isn't calculated. Correlations that make electrons heavier are left out."], "values": {"plasma_frequency_eV": 3.13, "rms_fermi_velocity_1e5_m_per_s": 3.93, "resistivity_times_mean_free_path_1e-16_ohm_m2": 20.2, "lowest_plasma_frequency_eV": 3.12, "highest_plasma_frequency_eV": 3.14, "resistivity_times_mean_free_path_along_best_axis_1e-16_ohm_m2": 20.0, "resistivity_times_mean_free_path_along_worst_axis_1e-16_ohm_m2": 20.3}, "structure": {"cell": {"a": 4.768, "c": 4.437}, "sites": [["Y", "2e", 0, 0.5, 0.5], ["Sc", "1a", 0, 0, 0], ["Al", "1c", 0.5, 0.5, 0], ["N", "1b", 0, 0, 0.5]], "relaxed_in": "r²SCAN", "starting_structure": "a calculated one from the Alexandria database"}, "ground_state": {"method": "r²SCAN", "program": "dft", "energy_above_hull_meV_per_atom": 21, "magnetic_order": "none"}, "notes_on_the_results": {"notes": ["The plasma frequency is 3.12 eV in the ab plane and 3.14 along c, with a root mean square of 3.13. On their own k-mesh, these sums have 0.49 states per eV and atom at the Fermi level.", "The resistivity times λ is 20.3 × 10⁻¹⁶ Ω m² in the ab plane and 20.0 along c, with a harmonic mean of 20.2."]}, "run_times": {"this_property": ["r²SCAN single point with band energies, 3 runs (5 atoms, 432 k-points): from 8 s (bands at 80 k-points) to 13 s (bands at 320 k-points) on 4 vCPUs (AMD EPYC), summing to 33 s.", "BoltzTraP2, band interpolation and Boltzmann transport, 2 runs (5 atoms, 2 bands): 2 s (80 irreducible k-points) and 2 s (200 irreducible k-points) on 4 vCPUs (Intel Xeon).", "Together these used 2.5 vCPU-minutes."]}}